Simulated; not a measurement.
{"formula": "Mn5Si3", "space_group": "P6_3/mcm", "property": "relaxed structure and ground state", "method": {"name": "SCAN", "program": "VASP 6.6.1", "in_general": "The crystal is relaxed with density functional theory in VASP, a plane-wave PAW code, using SCAN, a meta-GGA functional, with spin. DFT starts from a learned potential's guess (PET-MAD or PET-OMat) where that lies near the starting structure, and from the starting structure too where the guess goes far. A few collinear magnetic orders are tried wherever a moment survives, and the relaxation keeps the starting symmetry unless such an order lowers it. All this is at 0 K, for perfectly ordered crystals, without zero-point energy, spin–orbit coupling, a Hubbard U or long-range dispersion forces. VASP gives the energies, forces and stresses, and our own optimiser moves the atoms and the cell, with the stress corrected for the finite cutoff."}, "values": {"volume_Å3_per_atom": 12.5, "density_g_per_cm3": 5.96, "formation_energy_eV_per_atom": -0.345, "band_gap_eV": 0.0, "magnetic_order": "ferromagnetic", "net_spin_moment_μB_per_formula_unit": 13.82, "largest_atomic_spin_moment_μB": 3.21}, "structure": {"cell": {"a": 6.928, "c": 4.813}, "sites": [["Mn", "4d", "1/3", "2/3", 0], ["Mn", "6g", 0.2439, 0, 0.25], ["Si", "6g", 0.6013, 0, 0.25]], "relaxed_in": "SCAN", "starting_structure": "a measured one from the Crystallography Open Database", "before_relaxation": {"space_group": "P6_3/mcm", "cell": {"a": 6.91, "c": 4.814}, "sites": [["Mn", "4d", "1/3", "2/3", 0], ["Mn", "6g", 0.2358, 0, 0.25], ["Si", "6g", 0.5992, 0, 0.25]]}}, "measured": ["Measured at an unlisted temperature: a = 6.910 Å and c = 4.814 Å (Acta Chemica Scandinavica, 1960; COD 9016260). The relaxed volume is 0.5% larger. In the measured cell, the relaxed fractional coordinates put every atom within 0.06 Å of its measured place."], "notes_on_the_results": {"notes": ["Relaxed Mn₅Si₃: space group P6_3/mcm, 16 atoms in the primitive cell, 12.50 Å³ per atom, 5.96 g/cm³", "Neighbours: Mn1 has 8 Mn (2 at 2.41 and 6 at 2.93 Å) and 6 Si at 2.44 Å. Mn2 has 5 Si (2 at 2.41, 1 at 2.48 and 2 at 2.63 Å) and 10 Mn (6 at 2.93 and 4 at 2.94 Å). Si has 9 Mn at 2.41 to 2.63 Å and 2 Si at 2.79 Å.", "Formation energy: −0.345 eV per atom, from antiferromagnetic δ-Mn (space group Im-3m, not its usual form) and Si (space group Fd-3m).", "Magnetism: ferromagnetic, with a net moment of 13.82 μB per formula unit (μ₀M = 1.610 T). The moments within atomic spheres, whose radii are about 0.4 of each atom's shortest bond and so grow with it, are Mn1 2.29, Mn2 3.21, Si −0.21 μB.", "This is the lowest state found from 16 collinear starts. On the structure relaxed from parallel spins, rougher runs with fewer k-points give the states these energies in meV per Mn, by the share of pairs that are opposed: parallel, 0; none of Mn1–Mn1 at 2.41 Å, 1/3 of Mn1–Mn2 at 2.93 Å and none of Mn2–Mn2 at 2.94 Å, +25; parallel with other moments on Mn, +72; all of Mn1–Mn1 at 2.41 Å, half of Mn1–Mn2 at 2.93 Å and 2/3 of Mn2–Mn2 at 2.94 Å, +181. With each relaxed and with the full k-points, the best other state lies 24 meV per Mn higher. The list leaves out further states, from +80 up.", "Band gap (SCAN): none, so it is a metal. The density of states at the Fermi level, averaged over about 0.1 eV, is 0.42 per eV per atom. Its spin polarisation is 22%, in favour of the minority spin."]}, "run_times": {"this_calculation": ["VASP, SCAN single point, 5 runs (16 atoms, spin-polarised, light settings): from 6.3 min (36 k-points) to 22 min (175 k-points) on 4 vCPUs (AMD EPYC), summing to 86 min.", "VASP, SCAN single point, 16 runs (spin-polarised): from 5.2 min to 2.4 h (both of those: 16 atoms, 175 k-points, light settings) on 16 vCPUs, summing to 8.3 h.", "The learned potential PET-OMat, finite-difference Hessian to precondition DFT's relaxation, 3 runs: from 7 s (16 atoms) to 8 s (32 atoms) on 4 vCPUs (Intel Xeon), summing to 23 s.", "VASP, SCAN relaxation, 2 runs (16 atoms, spin-polarised): 36 min (175 k-points, 6 steps) and 51 min (150 k-points, 8 steps) on 16 vCPUs.", "VASP, SCAN relaxation (32 atoms, 60 k-points, spin-polarised, 6 steps): 59 min on 32 vCPUs (Intel Xeon).", "VASP, SCAN single point with band energies (16 atoms, 288 k-points, bands at 78 k-points, spin-polarised): 25 min on 16 vCPUs (AMD EPYC).", "Together these used 200 vCPU-hours."]}}